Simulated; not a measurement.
{"formula": "CuTi2(PO4)3", "space_group": "R-3c", "property": "core-level shift in X-ray photoemission", "of": {"line": "Cu 2p", "reference": "copper, in space group 225"}, "method": {"name": "r²SCAN without spin–orbit coupling, with a core electron taken out of one atom in a supercell of 36 atoms, and the valence electrons relaxed (ΔSCF). Our own script subtracts the reference crystal's result", "program": "VASP 6.6.1, with our DFT code and pydefect 0.10.1 for a charged supercell's images", "known_error": "In our tests on 16 lines of oxides with a gap, 11 shifts were 0.4 to 1.5 eV above the measured ones, by 1.1 on average, and the others, which were Ti's and those of the narrow-gap Bi₂O₂Se, were up to 0.8 below them."}, "notes": ["The hole leaves the supercell charged. The screening part includes a correction of +0.59 eV for its periodic images, with the electrons' permittivity of 4.1 to 5.9 that our DFT code gives in r²SCAN.", "Counted from the valence band's top, as the known error's measurements of such crystals are too, a shift tells as much of that top as of the atom's charge. Counted from the Fermi level, as most spectra are, the line would lie higher by up to that top's real distance from the conduction band. The top is r²SCAN's, whose error differs between kinds of state, so a small shift between two crystals with unlike tops may be the functional's.", "A positive shift is a higher binding energy than the reference's. The initial-state part is from the level's depth in the ground state, and the screening part is positive where the hole is screened less well than in the reference. Satellites, vibrations and surfaces are left out.", "The level's depth is from the crystal's own cell, and the screening part from two runs of the supercell with the same settings, with the hole and without. There the hole's atom is a species of its own, and the others may have softer PAW files.", "The reference was calculated at its measured structure.", "The remaining notes are on the crystal's structure and ground state.", "r²SCAN binds monovalent Cu in oxides too weakly against divalent Cu and the metal, by about 0.1 eV for each Cu atom in our test against measurement. So it makes Cu₂O unstable against CuO and Cu, though the real one is stable.", "r²SCAN puts Cu's and Ag's filled d levels too high, so such a compound's gap is typically 0.8 to 1.5 eV too narrow, and can close."], "values": {"binding_energy_from_the_valence_band_top_eV": 931.55, "binding_energy_shift_eV": -1.15, "initial_state_part_eV": -3.28, "screening_part_eV": 2.13, "counted_from": "the valence band's top", "reference_counted_from": "the Fermi level"}, "structure": {"cell": {"a": 8.572, "c": 20.879}, "sites": [["Cu", "6b", 0, 0, 0], ["Ti", "12c", 0, 0, 0.1407], ["P", "18e", 0.2891, 0, 0.25], ["O", "36f", 0.0026, 0.1885, 0.19], ["O", "36f", 0.024, 0.1892, 0.9194]], "relaxed_in": "r²SCAN", "starting_structure": "a calculated one from the Materials Project"}, "ground_state": {"method": "r²SCAN", "program": "our DFT code", "energy_above_hull_meV_per_atom": 13, "magnetic_order": "none"}, "run_times": {"this_property": ["Our DFT code, r²SCAN DFPT permittivity and Born charges with their ground state (36 atoms, 4×4×4 k-mesh, further k-points of its own for the field's response): 53 s on 16 vCPUs (AMD EPYC).", "pydefect, image-charge correction: 1 s on 4 vCPUs (Intel Xeon).", "Its runs, timed or not, include those on its reference."]}}